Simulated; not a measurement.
{"formula": "WNiSi", "space_group": "Pnma", "property": "orbital make-up of the electronic states", "method": {"name": "r²SCAN, with Löwdin's projections of the states", "program": "our DFT code", "known_error": "In our tests on 61 crystals, our DFT code and VASP agreed within 0.05 eV on a centre and 1 point on a share nine times in ten, but another choice of orbitals often changes a share by 10 to 60% of itself, and typically moves a centre by 0.1 eV, or by 0.3 for an early metal's d and 0.7 for a metal's p."}, "notes": ["Our DFT code projects the states on free atoms' orbitals, made orthogonal by Löwdin's method, and our own script averages over energy, so counts and shares are approximate.", "A shell's centre is the mean energy of the middle 80% of its filled states, over all its element's atoms, and its marks are the means around their 10% and 90% points. Its count includes its share of the bonds, so a formally empty shell has one too.", "Energies are from the Fermi level, and states are counted down to −12 eV, or −17 for W 5d and Si 3p. A shell may have gaps between its marks, so its centre is a mean and needn't be a level. Weight in a distant band can pull a mark far out, and the centre too.", "Densities of states are of both spins, and are converged to about 5%, except beside narrow peaks and in dips. Those at the Fermi level are averaged over about 0.1 eV, so beside a steep edge they take in its tail.", "The rest of the states lies in shells that aren't named, such as most elements' outer s, or in no orbital, as between the atoms. Most metals' empty p shells aren't projected on, so their neighbours' counts and shares take in part of that weight.", "These states are calculated without spin–orbit coupling, which would split W 5d."], "structure": {"cell": {"a": 6.023, "b": 3.59, "c": 6.954}, "sites": [["W", "4c", 0.0185, 0.25, 0.1672], ["Ni", "4c", 0.1566, 0.25, 0.5698], ["Si", "4c", 0.2844, 0.25, 0.8793]], "relaxed_in": "r²SCAN", "starting_structure": "a calculated one from the Open Quantum Materials Database"}, "values": {"filled_shells": {"W 5d": {"electrons_per_atom": 5.2, "centre_eV": -3.39, "lower_mark_eV": -7.1, "upper_mark_eV": -0.7}, "Ni 3d": {"electrons_per_atom": 8.9, "centre_eV": -2.86, "lower_mark_eV": -4.9, "upper_mark_eV": -1.1}, "Si 3p": {"electrons_per_atom": 3.0, "centre_eV": -5.0, "lower_mark_eV": -7.6, "upper_mark_eV": -2.1}}, "states_at_the_fermi_level_per_eV_per_atom": 0.31, "mean_states_per_eV_per_atom_in_ranges_from_the_fermi_level": {"−1.5 to 0 eV": 0.57, "−0.3 to 0 eV": 0.5, "0 to 0.3 eV": 0.36, "0 to 1.5 eV": 0.57}, "shares_at_the_fermi_level_percent": {"W 5d": 60, "Ni 3d": 29, "Si 3p": 6, "the rest": 5}, "states_at_the_fermi_level_per_eV_per_atom_of_its_element": {"W 5d": 0.55, "Ni 3d": 0.27, "Si 3p": 0.057}}, "ground_state": {"method": "r²SCAN", "program": "our DFT code", "energy_above_hull_meV_per_atom": 67, "magnetic_order": "none"}, "notes_on_the_results": {"notes": ["Within 1.5 eV of the Fermi level the density of states, per eV and atom and averaged over about 0.1 eV, is highest (0.89) at +0.75 eV. It stays above half of that from +0.23 to +1.13 eV. Within 1.5 eV of the Fermi level it is lowest (0.28) at +0.05 eV.", "The remaining notes are on the crystal's structure and ground state.", "The crystal lies 67 meV per atom above another structure of this formula, one from our own calculations in space group Cmcm.", "Spin–orbit coupling takes the ground state's density of states at the Fermi level from 0.31 to 0.23 per eV per atom."]}, "run_times": {"this_property": ["Our DFT code, r²SCAN single point with density of states (12 atoms, 300 k-points, 1,980-point k-mesh for the density of states): 31 s on 16 vCPUs (AMD EPYC)."]}}